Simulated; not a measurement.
{"formula": "TiV6Sn6", "space_group": "P6/mmm", "property": "magnetic ground state among collinear orders", "method": {"name": "r²SCAN", "program": "dft", "known_error": "On metals of V to Ni other than oxides and halides in our tests, it told rightly whether a magnet has a net moment or is an antiferromagnet in 82 of 96, made strong magnets' net moments 14% too large on average, and gave moments to 13 of 22 that have no magnetic order. Its competing phases and elements may have used any of our builds. Put on one zero, their energies agreed within 0.13 meV per atom in nine of ten, but about one magnetic run in fifty ended in another state."}, "notes": ["The moments are spins alone, and a site's is that within a sphere whose radius is about 0.4 of its atom's shortest bond.", "The values with spin–orbit coupling rest on a further run, with no atom moved and the spins started along c. All the others leave it out.", "The polarisation is averaged over about 0.1 eV.", "Moments that are too large can reverse the polarisation's sign, as they do in iron.", "r²SCAN puts grey tin, the reference for Sn, about 0.1 eV per atom too far below white tin, the metal (against the real difference in Mehl et al., arXiv:2010.07168). So a metal's formation energy can be about 0.1 eV too high for each Sn atom, as our fit to measured intermetallics also finds, with a wide scatter. That changes its energy above the hull only where elemental Sn is a competing phase.", "In our tests r²SCAN made most magnetic metals' net moments too large, a few by over half. A weak moment can be several times too large, and even a large one may not be real."], "caution": "Some of these results are doubtful; see the notes after them.", "structure": {"cell": {"a": 5.433, "c": 9.239}, "sites": [["Ti", "1a", 0, 0, 0], ["V", "6i", 0.5, 0, 0.2476], ["Sn", "2c", "1/3", "2/3", 0], ["Sn", "2d", "1/3", "2/3", 0.5], ["Sn", "2e", 0, 0, 0.3087]], "relaxed_in": "r²SCAN", "starting_structure": "a guess, made by putting other elements into another crystal's structure, and relaxing or resizing it with learned potentials"}, "values": {"magnetic_order": "ferrimagnetic", "kind_of_order_is_decided_in_this_method": true, "net_moment_μB_per_formula_unit": 0.49, "magnetisation_T": 0.024, "site_moments_μB": {"Ti": -0.65, "V": [0.91, -1.23]}, "spin_polarisation_at_fermi_level_percent": 30, "with_spin_orbit": {"sizes_of_spin_moments_μB": {"Ti": 0.66, "V": {"from": 0.9, "to": 1.24}}, "net_spin_moment_μB_per_formula_unit": 0.4}, "without_it_on_the_same_k_points": {"sizes_of_spin_moments_μB": {"Ti": 0.66, "V": {"from": 0.9, "to": 1.24}}, "net_spin_moment_μB_per_formula_unit": 0.4}, "list_of_orders": [{"order": "the ground state's order (spins opposed in 2/3 of the V–V pairs at 2.70 Å and none of the Ti–Ti pairs at 5.40 Å)", "energy_meV_per_magnetic_atom": -16.0}, {"order": "no moments", "energy_meV_per_magnetic_atom": 0}]}, "ground_state": {"method": "r²SCAN", "program": "dft", "energy_above_hull_meV_per_atom": 12}, "notes_on_the_results": {"notes": ["By their coarse meshes of k-points, the list's energies can be several meV off.", "Spins are opposed in 2/3 of the V–V pairs at 2.72 Å and in 2/3 of the Ti–V pairs at 3.55 Å. Only some starts reach its moments, and DFT often gives such a metal moments that the real one lacks, so this one's may not be real.", "This is the lowest state found from seven collinear starts. The list's distances and energies, per Ti or V atom, are from rougher runs with fewer k-points, on the structure relaxed from parallel spins. With the full k-points, and relaxed only where that promised a gain, this state lies 20 meV per Ti or V atom below parallel spins.", "This order would keep the crystal's symmetry, but gains by a distortion that changes it, to which another order led.", "A distortion to a lower symmetry strains the crystal by up to 0.4%, which is averaged out in the structure that is given."]}}